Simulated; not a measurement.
{"title": "The resistivity that dilute H adds to TiSi2 (C49)", "method": "Plane-wave PAW DFT in our DFT code, at 570 eV with a Fermi–Dirac smearing of 0.1 eV. In a small cell of 72 sites, r²SCAN relaxed each defect from one or more shaken starts with no symmetry, and the lowest end was searched for lower electronic and magnetic states in each functional but LAK, which is run without spin, and only where r²SCAN finds no moment. A moment that gains under 0.01 eV is dropped. That form, and up to two within 0.2 eV of it, were then relaxed with their symmetry held in a large cell of 216 sites at the crystal's own lattice, which chose between them. The resistivity is that of a lone defect in the infinite metal, to all orders in the large cell's self-consistent potential (on 3×3×3 k-points), and is averaged over its equivalent sites and orientations. One at.% is one defect for each 100 of the crystal's atoms. Between the sites, one further start was the lowest form of a wider search of ours, in which learned potentials proposed forms and VASP relaxed them. Its end was ranked in the large cell too, and is taken if it's lower by about 0.02 eV or more. At the Ti site, a separate search in that small cell began with the guest in holes beside the empty site, or in the place of an unlike neighbour that had moved onto it. A few of its lowest new ends were further starts, and were ranked in the large cell too. One is taken if it's lower by about 0.02 eV or more. PBEsol, RPBE and LAK take the same structure, scaled to their own volume of the crystal. It's the cold, dilute limit, with no phonons, clusters or Kondo effect, and with no spin–orbit coupling unless that is named.", "our tests": "In our r²SCAN tests on about ten symmetric defects in six good metals, a denser mesh or a smearing of 0.04 eV changed the resistivity by at most 2%, and a cell of half the size by at most 4% (or 5% for one very weak scatterer). On 28 impurities' places, about twice as many fresh starts of the same kinds found nothing lower by more than about 0.01 eV, but other kinds of start often did. The functionals' spread is no bound on the error. Every guest between the sites also had a separate search, which began with it in a host atom's place. That found a lower form for about one in twelve, all in compounds, and their records give that form or tell of it. About half of all the guests between the sites also had a wider search in VASP, which led to a form lower than ours for about 4% of them, so some of the rest probably have one too. Where H, B, C, N, O, F, P, S, Cl or Ar stands for a host atom, it was also searched from farther off that site. That found a lower form or pair at about one site in five, as their records say. Other guests had that search only in a few roomy hosts. About 600 of the searched sites also had a wider search in VASP, which led to a still lower form or pair at about 4% of them, so some of the rest probably have one too.", "lab check": "This method passed its lab check on elemental metals. The main method differed from the measured residual resistivities of 67 solutes and vacancies, in 12 elemental metals, by 30% on average, where our limit for passing is 35%. The 6 vacancies were off by a factor of 1.6 on average (5 too high), and the 12 solutes in cobalt by a factor of 1.6 on average (11 too low). The worst was a magnetic solute, too low by a factor of 4.9 in r²SCAN, but within a quarter in three other functionals. The main method differed from 6 less certain values, among them Ru's only two, by a factor of 2.3 on average. We found no measurement for Rh, Ir or a compound.", "host": {"formula": "TiSi2", "structure": "C49", "space group": "Cmcm (63)", "a, b and c in r²SCAN, Å": [3.528, 13.514, 3.565]}, "defects": [{"defect": "H between the sites", "the added resistivity in the dilute limit, in µΩ·cm per at.%, as a mean over directions": {"r²SCAN": 3.95, "PBEsol": 3.7, "RPBE": 3.9, "LAK": 4.09}, "the methods' range, as % of their mean": 10, "that resistivity along each axis, in r²SCAN": {"a": 2.49, "b": 6.17, "c": 3.18}, "that resistivity from the small cell, in r²SCAN": {"relaxed": 4.5}, "the relaxed defect, in r²SCAN": {"nearest atoms' distances from it, Å (and those of their sites in the perfect crystal)": ["1 Si at 1.74 (1.60)", "1 Si at 1.77 (1.63)", "2 Ti at 1.90 (1.93)"], "largest move of a host atom, Å": 0.15, "swelling of the crystal at a fixed number of sites, Å³, from the stress": 3.3, "Bader charge, e": -0.69, "host atoms' median Bader charges, e": {"Ti": 1.25}}, "search": {"starts": 8, "of which ended in this form": 1, "next lowest ends, in r²SCAN": [{"eV higher, in the large cell": 0.06, "nearest atoms": {"Si": 2, "Ti": 2}, "shortest distance, Å": 1.71}, {"eV higher, in the large cell": 0.11, "nearest atoms": {"Si": 2, "Ti": 3}, "shortest distance, Å": 1.86}, {"eV higher, in the small cell": 0.41, "nearest atoms": {"Si": 2, "Ti": 2}, "shortest distance, Å": 1.76}]}}, {"defect": "H bound to a vacancy on the Ti site", "the added resistivity in the dilute limit, in µΩ·cm per at.%, as a mean over directions": {"r²SCAN": 76.2, "PBEsol": 71.3, "RPBE": 76.1, "LAK": 76.6}, "the methods' range, as % of their mean": 7, "that resistivity along each axis, in r²SCAN": {"a": 60.6, "b": 130.0, "c": 38.5}, "that resistivity from the small cell, in r²SCAN": {"relaxed": 79.2, "with the host's atoms left on their sites": 89.5}, "the relaxed defect, in r²SCAN": {"nearest atoms' distances from it, Å (and those of their sites in the perfect crystal)": ["2 Si at 1.82 (1.78)", "2 Ti at 1.96 (1.98)"], "largest move of a host atom, Å": 0.16, "distance from the site's middle, Å": 1.93, "swelling of the crystal at a fixed number of sites, Å³, from the stress": -3.4, "Bader charge, e": -0.52, "host atoms' median Bader charges, e": {"Ti": 1.25}}, "search": {"starts": 13, "of which ended in this form": 1, "next lowest ends, in r²SCAN": [{"eV higher, in the large cell": 0.05, "nearest atoms": {"Si": 2, "Ti": 2}, "shortest distance, Å": 1.8}, {"eV higher, in the large cell": 0.06, "nearest atoms": {"Si": 2, "Ti": 1}, "shortest distance, Å": 1.73}, {"eV higher, in the large cell": 0.16, "nearest atoms": {"Si": 2, "Ti": 1}, "shortest distance, Å": 1.74}]}}, {"defect": "H bound to a vacancy on the Si site 4c (number 1)", "the added resistivity in the dilute limit, in µΩ·cm per at.%, as a mean over directions": {"r²SCAN": 27.6, "PBEsol": 25.5, "RPBE": 30.3, "LAK": 28.3}, "the methods' range, as % of their mean": 17, "that resistivity along each axis, in r²SCAN": {"a": 22.6, "b": 43.9, "c": 16.3}, "that resistivity from the small cell, in r²SCAN": {"relaxed": 29.9, "with the host's atoms left on their sites": 37.7}, "the relaxed defect, in r²SCAN": {"nearest atoms' distances from it, Å (and those of their sites in the perfect crystal)": ["1 Ti at 2.02 (2.04)", "2 Ti at 2.03 (2.07)", "2 Si at 2.31 (2.51)", "1 Si at 2.44 (2.38)"], "largest move of a host atom, Å": 0.27, "distance from the site's middle, Å": 1.18, "swelling of the crystal at a fixed number of sites, Å³, from the stress": -3.6, "Bader charge, e": -0.47, "host atoms' median Bader charges, e": {"Ti": 1.25}}, "search": {"starts": 6, "of which ended in this form": 4, "next lowest ends, in r²SCAN": [{"eV higher, in the large cell": 0.05, "nearest atoms": {"Si": 1, "Ti": 2}, "shortest distance, Å": 1.72}]}}, {"defect": "H bound to a vacancy on the Si site 4c (number 2)", "the added resistivity in the dilute limit, in µΩ·cm per at.%, as a mean over directions": {"r²SCAN": 32.6, "PBEsol": 29.8, "RPBE": 34.1, "LAK": 33.7}, "the methods' range, as % of their mean": 13, "that resistivity along each axis, in r²SCAN": {"a": 12.0, "b": 71.2, "c": 14.7}, "that resistivity from the small cell, in r²SCAN": {"relaxed": 34.3, "with the host's atoms left on their sites": 47.1}, "the relaxed defect, in r²SCAN": {"nearest atoms' distances from it, Å (and those of their sites in the perfect crystal)": ["1 Si at 1.92 (1.92)", "2 Ti at 1.96 (1.95)"], "largest move of a host atom, Å": 0.13, "distance from the site's middle, Å": 1.33, "swelling of the crystal at a fixed number of sites, Å³, from the stress": -4.1, "Bader charge, e": -0.46, "host atoms' median Bader charges, e": {"Ti": 1.25}}, "search": {"starts": 6, "of which ended in this form": 2, "next lowest ends, in r²SCAN": [{"eV higher, in the large cell": 0.04, "nearest atoms": {"Si": 1, "Ti": 1}, "shortest distance, Å": 1.69}, {"eV higher, in the small cell": 2.12, "nearest atoms": {"Ti": 3, "Si": 1}, "shortest distance, Å": 1.85}]}}], "where it sits": {"about": "Each place's energy over the lowest one's, in eV, with any host atom that it replaces returned to the crystal. Vibrations are left out, and this doesn't say how much dissolves. The energies depend on the host's chemical potentials, and are given at the two outer bounds, where one of its own point defects costs nothing. A compound that forms a second phase first can stop an eV or more short of either. A functional is left out if those defects lack it, or if in it they would form by themselves. A place that is lowest at both bounds is lowest at any composition, and otherwise these don't settle it.", "at the bound that is rich in Ti": {"between the sites": {"r²SCAN": 0.92, "PBEsol": 0.8, "RPBE": 0.87}, "bound to a vacancy on the Ti site": {"r²SCAN": 3.03, "PBEsol": 2.94, "RPBE": 2.74}, "bound to a vacancy on the Si site 4c (number 1)": {"r²SCAN": 0.0, "PBEsol": 0.0, "RPBE": 0.0}, "bound to a vacancy on the Si site 4c (number 2)": {"r²SCAN": 0.46, "PBEsol": 0.34, "RPBE": 0.4}}, "at the bound that is rich in Si": {"between the sites": {"r²SCAN": 0.33, "PBEsol": 0.38, "RPBE": 0.32}, "bound to a vacancy on the Ti site": {"r²SCAN": 0.0, "PBEsol": 0.0, "RPBE": 0.0}, "bound to a vacancy on the Si site 4c (number 1)": {"r²SCAN": 0.62, "PBEsol": 0.85, "RPBE": 0.54}, "bound to a vacancy on the Si site 4c (number 2)": {"r²SCAN": 1.08, "PBEsol": 1.19, "RPBE": 0.95}}, "halfway between those": {"between the sites": {"r²SCAN": 0.32, "PBEsol": 0.17, "RPBE": 0.32}, "bound to a vacancy on the Ti site": {"r²SCAN": 1.2, "PBEsol": 1.05, "RPBE": 1.1}, "bound to a vacancy on the Si site 4c (number 1)": {"r²SCAN": 0.0, "PBEsol": 0.0, "RPBE": 0.0}, "bound to a vacancy on the Si site 4c (number 2)": {"r²SCAN": 0.46, "PBEsol": 0.34, "RPBE": 0.4}}}, "series": ["The resistivity of H between the sites in conductors for wiring", "The resistivity of foreign atoms between the sites of TiSi2 (C49)", "The resistivity of H in place of an atom in conductors for wiring", "The resistivity of foreign atoms on the Ti site of TiSi2 (C49)", "The resistivity of foreign atoms on the Si site 4c (number 1) of TiSi2 (C49)", "The resistivity of foreign atoms on the Si site 4c (number 2) of TiSi2 (C49)"], "structures, in r²SCAN": {"crystal": {"primitive vectors, Å": [[3.5275, 0.0, 0.0], [0.0, 0.0, 3.5654], [1.7638, -6.7569, 0.0]], "atoms, Å": ["Ti 1.7638 -5.3624 2.6741", "Ti 3.5275 -1.3945 0.8914", "Si 1.7638 -0.7882 2.6741", "Si 3.5275 -5.9687 0.8914", "Si 3.5275 -3.374 2.6741", "Si 1.7638 -3.3829 0.8914"], "supercell, in primitive vectors": [[-3, -3, 0], [3, -3, 0], [2, 0, 2]]}, "H between the sites": {"place in the crystal, Å": [2.324, -4.877, 0.891], "nearest atoms, from there": ["H 0 0 0", "Si -0.586 1.64 0", "Si 1.286 -1.22 0", "Ti -0.545 -0.474 -1.754", "Ti -0.545 -0.474 1.754", "Si -2.352 -1.136 0", "Si 1.217 1.526 -1.794", "Si 1.217 1.526 1.794", "Si -2.33 1.507 -1.78", "Si -2.33 1.507 1.78", "Si 2.965 1.495 0", "Ti -0.557 -3.291 0", "Si 1.204 -2.716 -1.802", "Si 1.204 -2.716 1.802", "Ti 2.968 -0.483 1.784", "Ti 2.968 -0.483 -1.784", "Ti 1.211 3.498 0", "Si -0.56 1.498 3.565", "Si -0.56 1.498 -3.565", "Si 1.205 -1.095 3.559", "Si 1.205 -1.095 -3.559", "Si -2.323 -2.69 -1.789", "Si -2.323 -2.69 1.789", "Ti -2.341 3.509 0", "Si -4.095 1.499 0", "Si -2.322 -1.095 -3.557", "Si -2.322 -1.095 3.557"]}, "H bound to a vacancy on the Ti site": {"place of the site that lost its atom, Å": [1.764, -5.362, 2.674], "nearest atoms, from there": ["H 0 -1.934 0", "Si 1.671 -0.479 1.737", "Si 1.671 -0.479 -1.737", "Si -1.671 -0.479 -1.737", "Si -1.671 -0.479 1.737", "Si 0 1.887 1.749", "Si 0 1.887 -1.749", "Si 1.738 1.931 0", "Si -1.738 1.931 0", "Si -1.816 -2.089 0", "Si 1.816 -2.089 0", "Ti 0 -2.778 -1.77", "Ti 0 -2.778 1.77", "Ti 3.512 0.008 0", "Ti -3.512 0.008 0", "Ti 0 0.01 3.586", "Ti 0 0.01 -3.586", "Si 3.529 1.983 -1.781", "Si 3.529 1.983 1.781", "Si -3.529 1.983 -1.781", "Si -3.529 1.983 1.781", "Si -1.759 1.996 -3.573", "Si 1.759 1.996 3.573", "Si 1.759 1.996 -3.573", "Si -1.759 1.996 3.573", "Si 0 -4.785 0"]}, "H bound to a vacancy on the Si site 4c (number 1)": {"place in the crystal, Å": [1.764, -0.788, 2.674], "nearest atoms, from there": ["H -1.155 0.241 0", "Si 0.04 1.36 -1.631", "Si 0.04 1.36 1.631", "Ti -1.789 -0.586 -1.745", "Ti -1.789 -0.586 1.745", "Ti 1.797 -0.601 1.825", "Ti 1.797 -0.601 -1.825", "Ti -1.771 2.169 0", "Ti 1.8 2.2 0", "Si 1.747 -2.525 0", "Si 0.005 -2.55 1.757", "Si 0.005 -2.55 -1.757", "Si -1.746 -2.564 0", "Si 3.484 0.007 0", "Si -0.005 0.017 3.539", "Si -0.005 0.017 -3.539", "Si -3.585 -0.007 0", "Si 0.005 4.155 0", "Si -3.538 1.576 1.776", "Si -3.538 1.576 -1.776", "Si 3.539 1.575 -1.791", "Si 3.539 1.575 1.791", "Ti -1.743 2.169 3.535", "Ti -1.743 2.169 -3.535", "Ti 1.755 2.176 -3.557", "Ti 1.755 2.176 3.557", "Ti 0.003 -4.578 0"]}, "H bound to a vacancy on the Si site 4c (number 2)": {"place in the crystal, Å": [3.528, -3.374, 2.674], "nearest atoms, from there": ["H 0.358 1.277 0", "Si -1.695 -0.03 1.715", "Si -1.695 -0.03 -1.715", "Si 1.706 -0.042 -1.737", "Si 1.706 -0.042 1.737", "Ti 0.011 1.998 1.785", "Ti 0.011 1.998 -1.785", "Ti -1.823 -2.032 0", "Ti 1.827 -2.035 0", "Si 0.001 -2.468 1.758", "Si 0.001 -2.468 -1.758", "Si -1.762 2.561 0", "Si 1.769 2.572 0", "Si 3.486 -0.005 0", "Si -3.498 -0.005 0", "Si -0.002 -0.003 3.547", "Si -0.002 -0.003 -3.547", "Si 0.001 -4.102 0", "Ti 3.524 1.98 -1.778", "Ti 3.524 1.98 1.778", "Ti -3.532 1.98 -1.778", "Ti -3.532 1.98 1.778", "Ti -1.767 -1.996 3.578", "Ti -1.767 -1.996 -3.578", "Ti 1.768 -1.998 3.581", "Ti 1.768 -1.998 -3.581"]}}, "run_times": ["r²SCAN relaxation of the perfect crystal in our DFT code (6 atoms): 19 s on 8 vCPUs (AMD EPYC).", "r²SCAN relaxations from several starts, without symmetry, in our DFT code, 7 runs (72 to 73 atoms): 311 to 3,906 s each on 16 vCPUs (AMD EPYC, Intel Xeon, Intel Xeon 6975P-C).", "r²SCAN relaxation in our DFT code, 9 runs (216 to 217 atoms): 273 to 1,308 s each on 16 vCPUs (AMD EPYC, AMD EPYC 9755, Intel Xeon, Intel Xeon 6975P-C).", "r²SCAN search for lower electronic states in our DFT code, 4 runs (72 to 73 atoms): 352 to 703 s each on 16 vCPUs (AMD EPYC, Intel Xeon, Intel Xeon 6975P-C).", "PBEsol stresses of the perfect crystal, for its volume, in our DFT code (6 atoms): 44 s on 8 vCPUs (AMD EPYC).", "PBEsol search for lower electronic states in our DFT code, 4 runs (72 to 73 atoms): 224 to 523 s each on 16 vCPUs (Intel Xeon, Intel Xeon 6975P-C, Intel Xeon Platinum 8259CL).", "RPBE stresses of the perfect crystal, for its volume, in our DFT code (6 atoms): 44 s on 8 vCPUs (AMD EPYC).", "RPBE search for lower electronic states in our DFT code, 4 runs (72 to 73 atoms): 288 to 499 s each on 16 vCPUs (AMD EPYC 9755, Intel Xeon, Intel Xeon 6975P-C).", "r²SCAN residual resistivity in our DFT code, 11 runs (72 to 217 atoms): 204 to 1,100 s each on 16 vCPUs (AMD EPYC, AMD EPYC 9755, Intel Xeon, Intel Xeon 6975P-C, Intel Xeon Platinum 8259CL).", "PBEsol residual resistivity in our DFT code, 4 runs (216 to 217 atoms): 339 to 806 s each on 16 vCPUs (AMD EPYC, Intel Xeon 6975P-C).", "RPBE residual resistivity in our DFT code, 4 runs (216 to 217 atoms): 346 to 757 s each on 16 vCPUs (AMD EPYC, Intel Xeon, Intel Xeon 6975P-C).", "LAK stresses of the perfect crystal, for its volume, in our DFT code (6 atoms): 48 s on 8 vCPUs (AMD EPYC).", "LAK residual resistivity in our DFT code, 4 runs (216 to 217 atoms): 352 to 814 s each on 16 vCPUs (AMD EPYC, Intel Xeon, Intel Xeon 6975P-C).", "r²SCAN single point on the perfect supercell in our DFT code, 2 runs (72 to 216 atoms): 15 to 43 s each on 16 vCPUs (AMD EPYC).", "PBEsol single point on the perfect supercell in our DFT code (216 atoms): 36 s on 16 vCPUs (AMD EPYC).", "RPBE single point on the perfect supercell in our DFT code (216 atoms): 34 s on 16 vCPUs (AMD EPYC).", "r²SCAN stresses of the perfect crystal, for its volume, in our DFT code (6 atoms): 57 s on 8 vCPUs (AMD EPYC).", "r²SCAN relaxation in our DFT code, in which at least one calculation stopped for want of memory, 3 runs: 200 to 595 s each on 16 vCPUs (AMD EPYC, AMD EPYC 9755, Intel Xeon).", "r²SCAN relaxation in our DFT code, 3 runs (216 atoms): 24 to 29 s each on one H100."]}